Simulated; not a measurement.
{"property": "core-level binding energies and their shifts (XPS)", "surface": "α-cristobalite SiO₂(101) with 4.9 single silanols per nm²", "species": "AlMe2(OiPr) (isopropoxodimethylaluminium), adsorbed whole. Its Al is bonded to 1 O of the surface. It accepts 2 hydrogen bonds.", "structure_from": "r²SCAN+rVV10 in our DFT code relaxed it, after a search with a learned potential. It's the lowest structure found in which the adsorbate stays whole, and its reactions, which may lead lower, weren't searched for. In that functional it lies at -1.67 eV from the clean slab and the free adsorbate.", "series": ["Core levels after adsorption of compounds of Al on α-cristobalite SiO₂(101) with 4.9 single silanols per nm², changing the ligands", "Core levels after adsorption of the compounds MMe2(OiPr) on α-cristobalite SiO₂(101) with 4.9 single silanols per nm², changing the central atom M", "Core levels after adsorption of AlMe2(OiPr) on hydroxylated crystalline oxides, changing the oxide", "Core levels after adsorption of AlMe2(OiPr) on hydroxylated SiO₂, changing its form and face", "Core levels after adsorption of AlMe2(OiPr) on the metals, nitrides and oxides that meet in selective deposition, changing the surface", "Core levels after adsorption of AlMe2(OiPr) on α-cristobalite SiO₂(101), changing how the surface is ended"], "slab": "The slab was cut from the bulk crystal, with two sheets of tetrahedra. Its lowest layers are held at the bulk's places, and their cut bonds are capped with H. Its top was annealed with the learned potential PET-MAD-S 1.6, and r²SCAN+rVV10 then chose among several forms. Here its cell has 65 O, 32 Si, 29 H, Al and 5 C in all, on 1.63 nm², which makes 0.61 of the added species per nm².", "definition": "A binding energy is the energy that takes one electron out of that atom's core shell, with the other electrons relaxed and the nuclei held, as in the main line of an X-ray photoelectron spectrum (XPS). It counts from the clean face's vacuum level, with the substrate's own lines held where they are on the clean face, as spectra are aligned in practice. A measured spectrum counts from the sample's Fermi level, and so lies several eV lower, so it's the distances between the lines here, the substrate's included, that compare with one. A shift is this line less the other, so that a positive one is a higher binding energy. Its initial-state part is the change in the depth of the shell's Kohn–Sham level without a hole, and its final-state part is the rest, which is negative where the hole is better screened. Satellites, multiplets and vibrations are left out.", "method": "Plane-wave PAW DFT in VASP 6.6.1, in r²SCAN, HSE06 and PBEsol, all on that one structure, with a cutoff of 450 eV, real-space projectors, Gaussian smearing of 0.05 eV, the Γ point, and the Coulomb kernel cut off across the vacuum. The PAW files are O, Si_GW, H, Al_GW and C. Each energy is the difference of two self-consistent total energies, with and without the hole (ΔSCF). The hole is spherical and has no spin, and the rest of the core is frozen. The runs have no spin. The electron leaves the slab. Our own classical correction turns the thin slab, with a hole in every cell, into a thick solid with one hole. It treats the hole as a charge in a layered dielectric (after Komsa and Pasquarello, Phys. Rev. Lett. 110, 095505, 2013), whose permittivity is the slab's own answer to a field in r²SCAN. With a hole the bands' fillings are held, with few or no empty bands, so VASP's warnings of too few bands and of their order are expected. The energy is minimised until a step gains under 3 meV, or for at most 16 steps (twice, if those still gain over 30), in PBEsol from the ground state's orbitals, and then in each other functional from the last one's. That aims at the state which grows out of the ground state, though where the hole pulls an empty level down, electrons can drift into it. Charges are Bader's, from critic2, and count the hole's own. They're only a rough guide to a shift, since a hole makes its atom's basin swell, and the border between two atoms of one element moves easily. So a species' gain of Bader electrons overstates what the hole draws from the slab, most of all where its atom is bonded to the surface. A bond here is a distance within about 0.4 Å of the sum of two covalent radii.", "scale": "The calculation gives only differences, so each functional is made to match one measured line of each element, which no shift depends on: Al 2p3/2 at 72.7 eV from the Fermi level in aluminium (as given by Preobrajenski et al., 2021), with HSE06 made to match r²SCAN on AlCl3 gas instead; O 1s at 539.9 eV in H2O gas (as given by Ozaki et al., 2016); C 1s at 290.84 eV in CH4 gas (as given by Wang and Chong, 2025); Si 2p3/2 at 107.1 eV in SiH4 gas (our estimate from the 107.3 eV that Ozaki et al., 2016 give for Si 2p, which we take for the doublet's centre). ", "known_errors": "Our lab check was on OH, water and small molecules on oxides, half of them on TiO₂. r²SCAN missed 14 measured shifts between two lines of one element in one sample by 0.30 eV on average, or 11% of their mean size (HSE06 by 0.31 eV and PBEsol by 0.29 eV), and by 1.1 at most, and had the right sign in 14 of the 14 of 0.2 eV or more. It missed 4 distances between lines of unlike elements by 0.34 eV on average, or 0.16% (HSE06 by 0.26 eV and PBEsol by 0.53 eV), and by 0.5 at most. That met our own marks. It had no case like this one, with such a species on this sort of substrate, so these values' errors may be larger. The scale of Al is set in a metallic crystal, and carries over to other materials less well. On such scales r²SCAN's binding energies of gases were off from measurements by -0.1 to +0.1 eV for Sn, -1.2 to -0.3 eV for Ti, -1.1 to -0.3 eV for Cr, +0.3 to +0.4 eV for Fe and +0.2 to +0.9 eV for Co (at most 0.3%), and no other element was tested. A distance between such a line and another element's has that error too, and shifts between like compounds should be surer. On the molecules by which we chose the PAW files, r²SCAN's shifts differed on average from those of all-electron PySCF, whose whole core relaxes, by 0.15 eV for Al (6%; 6 molecules; 0.09 eV in the final-state part alone), 0.03 eV for O (2%; 8 molecules; 0.05 eV in the final-state part alone), 0.05 eV for C (1%; 10 molecules; 0.03 eV in the final-state part alone) and 0.18 eV for Si (7%; 6 molecules; 0.11 eV in the final-state part alone). In tests on a few insulators and semiconductors, a line moved by 0.03 eV on average and 0.16 at most with the holes twice as far apart, at the same coverage (21 holes, in PBEsol); by 0.03 eV on average and 0.10 at most with a thicker slab (9 holes, in PBEsol); by 0.01 eV on average and 0.08 at most with a finer k-mesh (15 holes, in PBEsol); by 0.03 eV on average and 0.13 at most with a cutoff of 600 eV and exact projectors (9 holes, in r²SCAN). Between our thin slabs of one compound, the distance of the substrate's own lines from each other varies by up to about 0.4 eV (0.7 in SrTiO₃). No shift of a surface species from a free molecule was checked against measurements, and such a one also has the error of the face's vacuum level. The lines are for this coverage, and include the field of the species in the other cells. In three PBEsol tests outside metals, a quarter of the coverage moved a line by 0.14 to 0.37 eV, or 14 to 27% of the species' change to the vacuum level. A line also depends on its structure: bonds 0.02 Å shorter moved one molecule's Hf 4f by 0.22 eV.", "substrate": {"about": "Its own lines are of a hole on one atom near the clean slab's middle, which is only 4 Å under its outermost atoms, moved by their initial-state shifts to the mean of that element's atoms there.", "binding_energy_eV": {"Si 2p3/2": {"r²SCAN": 108.64, "HSE06": 108.69, "PBEsol": 108.4}, "O 1s": {"r²SCAN": 537.97, "HSE06": 537.95, "PBEsol": 537.94}}, "electronic_permittivity_in_the_slab's_middle_in_r²SCAN": 2.2, "change_of_the_vacuum_level_from_the_clean_face's_in_r²SCAN_eV": -0.14}, "lines": [{"line": "Al 2p3/2", "atom": "Al1", "which_is": "Al in AlMe2(OiPr), bonded to O and 2 C, and to O of the surface", "atoms_like_it_with_itself": 1, "bond_lengths_ang": {"O": [1.79], "C": [1.95, 1.96], "surface O": [1.97]}, "height_over_the_clean_face's_outermost_heavy_atom_ang": 1.6, "binding_energy_eV": {"r²SCAN": 78.89, "HSE06": 78.84, "PBEsol": 78.78}, "shifts": [{"from": "free AlMe2(OiPr)'s Al bonded to O and 2 C", "eV": {"r²SCAN": -0.55, "HSE06": -0.59, "PBEsol": -0.59}, "initial-state_part_in_r²SCAN_eV": 0.17, "final-state_part_in_r²SCAN_eV": -0.72}], "in_r²SCAN": {"bader_charge_without_and_with_the_hole_e": [2.36, 2.55], "species'_gain_of_bader_electrons_with_the_hole": 0.13, "correction_for_the_hole's_images_already_included_eV": 2.25}}, {"line": "O 1s", "atom": "O2", "which_is": "O in AlMe2(OiPr), bonded to C and Al", "atoms_like_it_with_itself": 1, "bond_lengths_ang": {"C": [1.45], "Al": [1.79]}, "hydrogen_bonds": ["accepted from O, 1.63 Å from the H", "accepted from O, 1.79 Å from the H"], "height_over_the_clean_face's_outermost_heavy_atom_ang": 1.3, "binding_energy_eV": {"r²SCAN": 536.86, "HSE06": 536.81, "PBEsol": 536.98}, "shifts": [{"from": "the substrate's own line", "eV": {"r²SCAN": -1.12, "HSE06": -1.14, "PBEsol": -0.96}, "initial-state_part_in_r²SCAN_eV": -0.71, "final-state_part_in_r²SCAN_eV": -0.41}, {"from": "free AlMe2(OiPr)'s O bonded to C and Al", "eV": {"r²SCAN": 0.06, "HSE06": 0.07, "PBEsol": 0.06}, "initial-state_part_in_r²SCAN_eV": 0.88, "final-state_part_in_r²SCAN_eV": -0.82}], "in_r²SCAN": {"bader_charge_without_and_with_the_hole_e": [-1.36, -0.79], "species'_gain_of_bader_electrons_with_the_hole": 0.12, "correction_for_the_hole's_images_already_included_eV": 2.25}}, {"line": "C 1s", "atom": "C3", "which_is": "C in AlMe2(OiPr), bonded to 3 H and Al", "atoms_like_it_with_itself": 2, "bond_lengths_ang": {"H": [1.09, 1.09, 1.1], "Al": [1.95]}, "height_over_the_clean_face's_outermost_heavy_atom_ang": 1.2, "binding_energy_eV": {"r²SCAN": 288.58, "HSE06": 288.6, "PBEsol": 288.64}, "shifts": [{"from": "free AlMe2(OiPr)'s C bonded to 3 H and Al", "eV": {"r²SCAN": -1.0, "HSE06": -1.01, "PBEsol": -1.03}, "initial-state_part_in_r²SCAN_eV": -0.26, "final-state_part_in_r²SCAN_eV": -0.74}], "in_r²SCAN": {"bader_charge_without_and_with_the_hole_e": [-0.67, -1.37], "species'_gain_of_bader_electrons_with_the_hole": 0.07, "range_of_the_like_atoms'_initial-state_shifts_from_this_one_eV": [0.0, 0.17], "correction_for_the_hole's_images_already_included_eV": 2.22}}, {"line": "C 1s", "atom": "C4", "which_is": "C in AlMe2(OiPr), bonded to H, O and 2 C", "atoms_like_it_with_itself": 1, "bond_lengths_ang": {"H": [1.1], "O": [1.45], "C": [1.52, 1.52]}, "height_over_the_clean_face's_outermost_heavy_atom_ang": 2.4, "binding_energy_eV": {"r²SCAN": 291.79, "HSE06": 291.84, "PBEsol": 291.81}, "shifts": [{"from": "free AlMe2(OiPr)'s C bonded to H, O and 2 C", "eV": {"r²SCAN": -0.11, "HSE06": -0.1, "PBEsol": -0.13}, "initial-state_part_in_r²SCAN_eV": 0.51, "final-state_part_in_r²SCAN_eV": -0.62}], "in_r²SCAN": {"bader_charge_without_and_with_the_hole_e": [0.52, -0.58], "species'_gain_of_bader_electrons_with_the_hole": 0.07, "correction_for_the_hole's_images_already_included_eV": 2.32}}, {"line": "C 1s", "atom": "C5", "which_is": "C in AlMe2(OiPr), bonded to 3 H and C", "atoms_like_it_with_itself": 2, "bond_lengths_ang": {"H": [1.09, 1.09, 1.09], "C": [1.52]}, "height_over_the_clean_face's_outermost_heavy_atom_ang": 3.0, "binding_energy_eV": {"r²SCAN": 290.04, "HSE06": 290.06, "PBEsol": 290.04}, "shifts": [{"from": "free AlMe2(OiPr)'s C bonded to 3 H and C", "eV": {"r²SCAN": -0.25, "HSE06": -0.24, "PBEsol": -0.28}, "initial-state_part_in_r²SCAN_eV": 0.31, "final-state_part_in_r²SCAN_eV": -0.56}], "in_r²SCAN": {"bader_charge_without_and_with_the_hole_e": [0.06, -1.12], "species'_gain_of_bader_electrons_with_the_hole": 0.05, "range_of_the_like_atoms'_initial-state_shifts_from_this_one_eV": [0.0, 0.22], "correction_for_the_hole's_images_already_included_eV": 2.37}}, {"line": "O 1s", "atom": "O6", "which_is": "surface O bonded to H and Si, and to Al of the species", "atoms_like_it_with_itself": 1, "bond_lengths_ang": {"H": [0.97], "Si": [1.68], "species Al": [1.97]}, "height_over_the_clean_face's_outermost_heavy_atom_ang": 0.1, "binding_energy_eV": {"r²SCAN": 539.93, "HSE06": 539.91, "PBEsol": 539.81}, "shifts": [{"from": "the substrate's own line", "eV": {"r²SCAN": 1.96, "HSE06": 1.96, "PBEsol": 1.87}, "initial-state_part_in_r²SCAN_eV": 1.63, "final-state_part_in_r²SCAN_eV": 0.33}], "in_r²SCAN": {"bader_charge_without_and_with_the_hole_e": [-1.55, null], "correction_for_the_hole's_images_already_included_eV": 2.11}}], "agreement_of_the_functionals": {"shifts_whose_sign_they_agree_on": 6, "shifts_whose_sign_they_disagree_on": 0, "other_shifts_within_0.1_eV_of_zero_in_one_or_more": 1, "their_mean_span": "0.06 eV, or 8% of the shifts' mean size"}, "clean_face's_top_atoms'_binding_energies_in_r²SCAN_eV": ["O bonded to H and Si, 0.3 Å deep: 538.52", "O bonded to 2 Si, 1.3 Å deep: 538.13", "O bonded to 2 Si, 1.9 Å deep: 538.04", "O bonded to 2 Si, 2.9 Å deep: 537.98"], "structure": {"about": "In Å, with z along the outward normal. The atoms with lines are numbered, and the rest of the species and the slab's nearest atoms follow.", "cell_ang": [[12.857, 0.0, 0.0], [-2.052, 12.692, 0.0], [0.0, 0.0, 23.0]], "atoms": ["Al1 0.00 0.00 0.00", "O2 -1.77 0.00 -0.28", "C3 0.74 1.77 -0.38", "C4 -2.77 -0.05 0.76", "C5 -2.83 -1.42 1.42", "O6 0.61 -1.05 -1.54", "H 0.43 2.47 0.41", "H 0.39 2.21 -1.32", "H 1.83 1.79 -0.40", "C 0.68 -1.14 1.44", "H 1.78 -1.13 1.42", "H 0.37 -2.18 1.35", "H 0.39 -0.81 2.44", "C -2.53 1.07 1.76", "H -3.33 1.10 2.50", "H -2.49 2.04 1.26", "H -1.58 0.91 2.29", "H -3.73 0.13 0.26", "H -2.96 -2.20 0.67", "H -1.91 -1.62 1.98", "H -3.67 -1.46 2.11", "H 0.68 -2.02 -1.45", "H -2.47 -0.99 -1.38", "Si 0.92 -0.41 -3.06", "H -2.51 1.38 -1.16", "O -0.39 0.45 -3.40", "O -3.11 -1.55 -1.89", "O 1.09 -1.64 -4.08", "O 2.23 0.51 -2.96", "O -3.12 2.05 -1.54", "H -5.43 1.64 -1.58", "O -1.54 3.73 -2.92", "O 0.97 3.90 -3.66", "O 1.01 -4.50 -1.96", "Si -0.51 4.52 -3.88"]}, "run_times": ["the ground state of a slab in VASP, in PBEsol and then r²SCAN and then HSE06, with its answer to a field (132 atoms): 1,500 s on 16 vCPUs (AMD EPYC).", "a core hole of a slab in VASP, in PBEsol and then r²SCAN and then HSE06, 6 runs (132 atoms): 592 to 709 s each on 16 vCPUs (AMD EPYC, Intel Xeon)."]}